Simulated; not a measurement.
{"subject": "A step of wet etching: the Si–H bond of SiH₂(GeH₃)–H, attacked in water by H₂O₂ with F⁻, as an oxidant, with 3 further water molecules", "context": "The cluster is a free molecule that stands for one site of SiGe, with no lattice to hold it. The etchant is met in buffered HF with H₂O₂. Clusters and etchants are crossed systematically, so this needn't be a workable etch, and one step's rate isn't a film's etch rate.", "cluster_smiles": "[GeH3][SiH2:1][H:2]", "etchant_smiles": "[OH:3][OH:4].[F-]", "numbered_atoms": "1 is the centre, 2 leaves it, and 3 or an atom like it attacks, and parts from 4. Protons on N, O, S and halogens are free to move, so the names are of the starting forms.", "total_charge": -1, "method": {"search": "A learned potential (OrbMol-v2), with a correction for the solvent that we fitted to DFT, searched at random for the complexes, intermediates and saddles, with protons passing directly or by way of the other molecules. It kept only paths on which the named etchant breaks the named bond, though a water may bind the centre too, and which leave the cluster's other bonds whole. So an attack by another of the molecules, on another bond or on a capping group may be faster. Most of that search ran on a quicker network that we taught to copy the potential, which then refined the lowest. All structures are closed shells, so no path by way of radicals, or of the solid's own electrons and holes, was searched.", "structures_and_vibrations": "B3LYP-D4 in PySCF, in a C-PCM continuum of water with SMD's radii (but at least 2 Å for metals), then converged the lowest candidates, followed each saddle downhill to both its ends by relaxations in short steps, and gave the vibrations, by differences of its forces. Its basis is def2-SVP on H to F, and def2-TZVP on heavier atoms without the main groups' f functions, with diffuse functions on N, chalcogens and halogens. Every structure, vibration and energy here is from DFT or beyond. ", "energies": "Final energies are single points by PySCF, in the def2-TZVPD basis with density fitting, in SMD's continuum of water at 25 °C, with SMD18's radii for Br and I and at least 2 Å for each metal. Elements past Kr have def2's scalar-relativistic core potentials, and there is no other relativity, no spin–orbit coupling and no counterpoise correction. The second continuum is C-PCM, with 1.2 times the van der Waals radii (1.32 Å for H, and at least 2.4 Å for metals) and no surface tensions. The values in a vacuum are on the same structures. There most ions with two or more negative charges don't bind their last electrons, which only the basis holds in. CCSD(T) is a composite estimate of its basis limit in a vacuum, with ωB97M-V's solvation energy added: Hartree–Fock in quadruple zeta, MP2's correlation extrapolated from triple and quadruple zeta (both by PySCF), and Psi4's DLPNO-CCSD(T) less its local MP2 in triple zeta, with its normal cut-offs, but for a tight one on pairs and looser ones on triples. The bases are jun-cc-pV(n+d)Z for H, B to F and Al to Cl, cc-pwCVnZ for the d block, and aug-cc-pwCVnZ less its highest diffuse shell for the heavier p block, with core potentials from Cu on. The d block's outer cores and the heavier p block's d shells are correlated, and other cores are frozen. On 14 small reactions of ours, the local approximation was 0.014 eV (0.6% of their mean size) from canonical CCSD(T) on average, and at most 0.04 eV (3%), and bound every complex a little too weakly.", "charges_and_bond_orders": "Charges, Wiberg's bond orders (both in intrinsic atomic orbitals) and frontier levels are ωB97M-V's in SMD. Atoms are numbered by their lines in that point's own structure, and angles are in degrees.", "free_energies": "A free energy adds to each method's energy the zero-point and thermal terms of a rigid rotor and harmonic oscillator, with Grimme's free-rotor entropy for soft modes, at 1 mol/L. Each state is the lowest arrangement that was found for it, with no symmetry number or entropy of conformers, so values are for one bond. Changes of conformer and of hydrogen bonds, the moves of protons away from an intermediate's centre or within the reactants' and products' complexes, and a metal's uptake of water are all taken to be fast.", "barriers_and_rates": "The barrier is the largest rise in free energy along the path, from the separate reactants, their complex, or any intermediate that is reached before that rise's top. B3LYP-D4, with estimated thermal terms, judges which minima off the path are so reached. But where such a minimum seemed deep enough to raise the barrier, and its way in lay within about 30 kJ/mol of that top, ωB97M-V at 25 °C settles it for all methods. Every method's barrier is along the path that is lowest by ωB97M-V, which needn't be its own lowest. Rates are Eyring's, with no tunnelling or recrossing. The continuum is that of pure water at 25 °C at every temperature, which is a rough stand-in for a hot or concentrated bath, and its own entropy is counted in the energy. Bringing molecules together costs a gas's entropy here, so a barrier from the separate reactants probably grows too fast with temperature, by roughly 15 kJ/mol in 100 K, and these rates give no reliable activation energy."}, "known_errors": "These calculations missed their check against measurements, in every method. On 31 measured rates of molecules in water, ωB97M-V's barriers are 13 kJ/mol (17%) off on average, which is over a hundredfold in rate. It orders 49 of 53 clearly different pairs of molecules' rates rightly, but its differences are about as far off as the measured ones are large. Against 19 etch rates of Si, Ge and their compounds, each taken as one site's barrier, it's 27 kJ/mol (30%) off, and orders only 16 of 21 clear pairs rightly, so it doesn't predict selectivities. Its 22 activation energies are 30 kJ/mol (51%) too low on average. No molecule tested an oxidation, fluoride's attack on Si, or any bond of Si or Ge but Si–O, and nothing tested HfO₂, ZrO₂, a low-k film or any III–V compound but AlN. For Si–Si and Si–H bonds, ωB97M-V's barriers are 4 kJ/mol (5%) off on average against five etch rates of silicon, in baths with no oxidant. In our oxidations by peroxides, ωB97M-V is on average 14 kJ/mol (about 12% of the barrier) above CCSD(T) at 100 highest saddles whose O–O is over 1.7 Å, by up to 49, but on average level with it at 292 shorter ones. So a barrier with a long O–O is probably too high, and its choice between two mechanisms with unlike O–O lengths is unreliable. The products' complex is the lowest oxidised form that was found, which may lie further steps beyond the last saddle. In our own tests, three new searches in place of the one, with an earlier and less thorough way of following them up, moved 102 barriers by 4 kJ/mol (6%) on average, 13 of them by over 10, and by at most 26. Converging and vibrating the structures again in a triple-zeta basis on every atom moved 21 smaller cases' barriers by 1.2 kJ/mol (1.4%) on average, and by at most 4. The forces leave out the grid's response. Adding it, on a finer grid, moved 34 structures' free energies by 0.3 kJ/mol on average (0.4% of a typical barrier), and by at most 3.", "separate_reactants": {"about": "The zero of every level is the cluster alone at 1 mol/L, and the etchant together with its waters at 1 mol/L, each in the continuum. That leaves out the coming together of F⁻ and H₂O₂ from a dilute bath, whose free energy is −6 kJ/mol by ωB97M-V at 1 mol/L, from three waters round each. The etchant's waters are arranged as in a further search, for forms with fewer hydrogen bonds, whose softer vibrations lower the free energy. ", "cluster": {"centre": "Si1", "centre's_charge": 0.43, "centre's_neighbours": [{"atoms": "Si1–H3", "group": "H, which leaves", "length_ang": 1.486, "bond_order": 0.96, "charge": -0.13}, {"atoms": "Si1–Ge2", "group": "GeH₃", "length_ang": 2.39, "bond_order": 1.01, "charge": 0.23, "angle_from_the_leaving_atom": 110}, {"atoms": "Si1–H4", "group": "H", "length_ang": 1.486, "bond_order": 0.96, "charge": -0.13, "angle_from_the_leaving_atom": 109}, {"atoms": "Si1–H5", "group": "H", "length_ang": 1.486, "bond_order": 0.96, "charge": -0.13, "angle_from_the_leaving_atom": 109}], "highest_filled_eV": -10.049, "lowest_empty_eV": 1.314}, "etchant_with_its_waters": {"molecules": "H₂O₂ + F⁻ + 3 H₂O", "highest_filled_eV": -10.671, "imaginary_modes_counted_as_real_per_cm": ["10i"]}}, "mechanism": "oxidation in several steps", "lowest_path_found": [{"point": "the reactants' complex", "molecules": "GeSiH₆ + H₂O₂ + F⁻ + 3 H₂O", "free_energy_at_25_C_kJ_per_mol": {"ωB97M-V": 41.5, "PBE0-D3(BJ)": 38.8, "r²SCAN-D4": 37.7, "LC-ωPBE-D3(BJ)": 42.9, "ωB97M-V in C-PCM": 44.9}, "energy_without_thermal_terms_by_ωB97M-V_kJ_per_mol": -27.1, "centre": "Si2", "centre's_charge": 0.43, "centre's_neighbours": [{"atoms": "Si2–H3", "group": "H, which leaves", "length_ang": 1.487, "bond_order": 0.96, "charge": -0.13}, {"atoms": "Si2–Ge1", "group": "GeH₃", "length_ang": 2.389, "bond_order": 1.01, "charge": 0.22, "angle_from_the_leaving_atom": 109}, {"atoms": "Si2–H13", "group": "H", "length_ang": 1.482, "bond_order": 0.96, "charge": -0.13, "angle_from_the_leaving_atom": 109}, {"atoms": "Si2–H14", "group": "H", "length_ang": 1.486, "bond_order": 0.96, "charge": -0.13, "angle_from_the_leaving_atom": 108}]}, {"point": "saddle 1", "what": "Between the two ends of its descents, Si2–O5 forms, H20 moves from O9 to F6 and H21 moves from O5 to O9.", "unstable_mode_per_cm": "179i", "that_mode_mostly_changes": ["O5–H21", "O9–H20", "Si2–O5", "F6–H20"], "free_energy_at_25_C_kJ_per_mol": {"ωB97M-V": 93.0, "PBE0-D3(BJ)": 87.0, "r²SCAN-D4": 76.1, "LC-ωPBE-D3(BJ)": 98.4, "ωB97M-V in C-PCM": 81.5}, "energy_without_thermal_terms_by_ωB97M-V_kJ_per_mol": 28.6, "centre": "Si2", "centre's_charge": 0.5, "centre's_neighbours": [{"atoms": "Si2–H3", "group": "H, which leaves", "length_ang": 1.527, "bond_order": 0.85, "charge": -0.23}, {"atoms": "Si2–Ge1", "group": "GeH₃", "length_ang": 2.392, "bond_order": 0.97, "charge": 0.19, "angle_from_the_leaving_atom": 97}, {"atoms": "Si2–O5", "group": "O(O)", "length_ang": 2.27, "bond_order": 0.18, "charge": -0.5, "hydrogen_bonds_accepted": 2, "angle_from_the_leaving_atom": 179}, {"atoms": "Si2–H13", "group": "H", "length_ang": 1.485, "bond_order": 0.94, "charge": -0.16, "angle_from_the_leaving_atom": 100}, {"atoms": "Si2–H14", "group": "H", "length_ang": 1.484, "bond_order": 0.94, "charge": -0.16, "angle_from_the_leaving_atom": 100}], "other_changing_bonds": [{"atoms": "O5–H21", "length_ang": 1.402, "bond_order": 0.27}, {"atoms": "F6–H20", "length_ang": 1.098, "bond_order": 0.45}, {"atoms": "O9–H20", "length_ang": 1.261, "bond_order": 0.38}, {"atoms": "O9–H21", "length_ang": 1.077, "bond_order": 0.58}]}, {"point": "intermediate 1", "what": "an adduct", "molecules": "GeSiH₇O₂⁻ + HF + 3 H₂O", "free_energy_at_25_C_kJ_per_mol": {"ωB97M-V": 88.7, "PBE0-D3(BJ)": 83.2, "r²SCAN-D4": 74.5, "LC-ωPBE-D3(BJ)": 100.9, "ωB97M-V in C-PCM": 74.0}, "energy_without_thermal_terms_by_ωB97M-V_kJ_per_mol": 19.0, "centre": "Si2", "centre's_charge": 0.67, "centre's_neighbours": [{"atoms": "Si2–H3", "group": "H, which leaves", "length_ang": 1.49, "bond_order": 0.9, "charge": -0.19}, {"atoms": "Si2–Ge1", "group": "GeH₃", "length_ang": 2.529, "bond_order": 0.77, "charge": 0.02, "angle_from_the_leaving_atom": 92}, {"atoms": "Si2–O5", "group": "O(O)", "length_ang": 1.912, "bond_order": 0.36, "charge": -0.51, "hydrogen_bonds_accepted": 2, "angle_from_the_leaving_atom": 91}, {"atoms": "Si2–H13", "group": "H", "length_ang": 1.489, "bond_order": 0.9, "charge": -0.18, "angle_from_the_leaving_atom": 117}, {"atoms": "Si2–H14", "group": "H", "length_ang": 1.494, "bond_order": 0.88, "charge": -0.19, "angle_from_the_leaving_atom": 121}]}, {"point": "saddle 2", "what": "Between the two ends of its descents, H3–O5 forms, Si2–H3 breaks, O4–O5 breaks and H20 moves from F6 to O4.", "unstable_mode_per_cm": "698i", "that_mode_mostly_changes": ["H3–O5", "F6–H20", "O4–O5", "O4–H20"], "free_energy_at_25_C_kJ_per_mol": {"ωB97M-V": 147.4, "PBE0-D3(BJ)": 125.3, "r²SCAN-D4": 89.9, "LC-ωPBE-D3(BJ)": 172.3, "ωB97M-V in C-PCM": 132.8}, "energy_without_thermal_terms_by_ωB97M-V_kJ_per_mol": 84.4, "centre": "Si2", "centre's_charge": 0.73, "centre's_neighbours": [{"atoms": "Si2–H3", "group": "H, which leaves", "length_ang": 1.562, "bond_order": 0.65, "charge": -0.13}, {"atoms": "Si2–Ge1", "group": "GeH₃", "length_ang": 2.473, "bond_order": 0.82, "charge": 0.09, "angle_from_the_leaving_atom": 90}, {"atoms": "Si2–O5", "group": "O(O)", "length_ang": 1.796, "bond_order": 0.47, "charge": -0.55, "hydrogen_bonds_accepted": 1, "angle_from_the_leaving_atom": 62}, {"atoms": "Si2–H13", "group": "H", "length_ang": 1.492, "bond_order": 0.9, "charge": -0.19, "angle_from_the_leaving_atom": 123}, {"atoms": "Si2–H14", "group": "H", "length_ang": 1.491, "bond_order": 0.9, "charge": -0.19, "angle_from_the_leaving_atom": 123}], "other_changing_bonds": [{"atoms": "H3–O5", "length_ang": 1.753, "bond_order": 0.19}, {"atoms": "O4–O5", "length_ang": 1.692, "bond_order": 0.71}, {"atoms": "O4–H20", "length_ang": 1.13, "bond_order": 0.5}, {"atoms": "F6–H20", "length_ang": 1.23, "bond_order": 0.33}]}, {"point": "the products' complex", "molecules": "GeSiH₆O + F⁻ + 4 H₂O", "free_energy_at_25_C_kJ_per_mol": {"ωB97M-V": -378.4, "PBE0-D3(BJ)": -378.2, "r²SCAN-D4": -381.7, "LC-ωPBE-D3(BJ)": -375.5, "ωB97M-V in C-PCM": -382.0}, "energy_without_thermal_terms_by_ωB97M-V_kJ_per_mol": -458.7, "centre": "Si2", "centre's_charge": 0.91, "centre's_neighbours": [{"atoms": "Si2–H3", "group": "H(O), which leaves", "length_ang": 3.122, "bond_order": 0, "charge": 0.38}, {"atoms": "Si2–Ge1", "group": "GeH₃", "length_ang": 2.395, "bond_order": 0.95, "charge": 0.16}, {"atoms": "Si2–O5", "group": "OH", "length_ang": 1.651, "bond_order": 0.78, "charge": -0.92, "hydrogen_bonds_accepted": 0}, {"atoms": "Si2–H13", "group": "H", "length_ang": 1.485, "bond_order": 0.92, "charge": -0.16}, {"atoms": "Si2–H14", "group": "H", "length_ang": 1.49, "bond_order": 0.9, "charge": -0.18}], "imaginary_modes_counted_as_real_per_cm": ["13i"]}], "barrier": {"at_25_C_kJ_per_mol": {"ωB97M-V": 147.4, "PBE0-D3(BJ)": 125.3, "r²SCAN-D4": 89.9, "LC-ωPBE-D3(BJ)": 172.3, "ωB97M-V in C-PCM": 132.8}, "range_over_the_methods_kJ_per_mol": 82.4, "that_range_as_percent_of_ωB97M-V's_barrier": 56, "by_ωB97M-V_it_runs": "from the separate reactants to saddle 2", "its_parts_by_ωB97M-V_kJ_per_mol": {"energy_in_a_vacuum": 21.8, "the_continuum": 62.6, "zero_point_energy": 1.4, "thermal_enthalpy": -7.1, "minus_T_times_entropy": 68.7}, "the_same_rise_by_the_structures'_B3LYP-D4_kJ_per_mol": 130.4}, "rates": [{"celsius": 25, "barrier_by_ωB97M-V_kJ_per_mol": 147.4, "log10_of_the_rate_per_second_with_1_mol_per_L_of_etchant_with_its_parts_together": {"ωB97M-V": -13.0, "PBE0-D3(BJ)": -9.2, "r²SCAN-D4": -2.9, "LC-ωPBE-D3(BJ)": -17.4, "ωB97M-V in C-PCM": -10.5}}, {"celsius": 80, "barrier_by_ωB97M-V_kJ_per_mol": 159.5, "log10_of_the_rate_per_second_with_1_mol_per_L_of_etchant_with_its_parts_together": {"ωB97M-V": -10.7, "PBE0-D3(BJ)": -7.5, "r²SCAN-D4": -2.2, "LC-ωPBE-D3(BJ)": -14.4, "ωB97M-V in C-PCM": -8.6}}], "net_reaction": {"about": "That bond's reaction with the neutral reagent, between separate molecules in the continuum with no explicit water, each at 1 mol/L but for water, which is pure. The path's own products may differ from these, as by taking up water. Against eight measured equilibria, ωB97M-V's net reactions are 28 kJ/mol (109%) too favourable for the four in which HF replaces a borate's OH, and 6 (47%) off on average for the rest.", "smiles": "OO + [SiH3][GeH3] >> O + O[SiH2][GeH3]", "free_energy_at_25_C_kJ_per_mol": {"ωB97M-V": -407.2, "PBE0-D3(BJ)": -400.9, "r²SCAN-D4": -403.2, "LC-ωPBE-D3(BJ)": -407.7, "CCSD(T)": -419.1, "ωB97M-V in C-PCM": -404.7}, "energy_without_thermal_terms_by_ωB97M-V_kJ_per_mol": -424.7}, "other_saddles_or_held_points": {"about": "These are the structures' own B3LYP-D4 energies, with no thermal terms, above the reactants' complex. None is on the paths above.", "list": [{"between": ["the reactants' complex", "an adduct"], "is_a_saddle": true, "energy_kJ_per_mol": 26.5, "changing_bonds_ang": ["Si–F 2.07"]}, {"between": ["the products' complex", "an adduct"], "is_a_saddle": true, "energy_kJ_per_mol": 105.0, "changing_bonds_ang": ["Si–H 1.64", "H–O 1.69", "O–O 1.67"]}, {"between": ["the reactants' complex", "the products' complex"], "is_a_saddle": true, "energy_kJ_per_mol": 108.3, "changing_bonds_ang": ["Si–H 1.57", "Si–O 1.85", "H–O 1.70", "O–O 1.70", "O–H 1.25", "F–H 1.11"]}]}, "starts_in_the_search": 7843, "series": ["Si–H, with H or GeH₃ on the centre, in which what changes is the number of GeH₃ groups on the centre", "Si(GeH₃)–H, with H or OH on the centre, in which what changes is the number of OH groups on the centre", "Si(GeH₃)–H, with H or F on the centre, in which what changes is the number of F groups on the centre", "SiH₂(GeH₃)–H with each etchant"], "structures_ang": {"the separate cluster": ["Si -0.064 -1.006 -0.659", "Ge 0.063 0.990 0.649", "H -1.444 -1.201 -1.174", "H 0.865 -0.924 -1.816", "H 0.305 -2.189 0.162", "H -0.323 2.220 -0.197", "H 1.495 1.201 1.182", "H -0.896 0.911 1.854"], "the reactants' complex": ["Ge 0.196 -2.090 -0.366", "Si -2.125 -1.779 0.109", "H -2.929 -2.178 -1.076", "O -1.127 2.653 -0.659", "O -1.064 1.584 -1.630", "F -0.020 1.659 1.392", "O 1.581 1.676 -2.192", "O -0.464 -0.256 3.106", "O 2.288 1.123 0.377", "H 0.458 -3.572 -0.712", "H 0.645 -1.236 -1.566", "H 1.079 -1.730 0.846", "H -2.438 -0.368 0.440", "H -2.526 -2.639 1.253", "H -0.723 2.237 0.171", "H -0.109 1.607 -1.918", "H 1.913 1.441 -1.285", "H 1.845 0.934 -2.757", "H 0.024 -1.014 2.753", "H -0.309 0.468 2.441", "H 2.400 0.164 0.468", "H 1.405 1.317 0.807"], "saddle 1": ["Ge 2.465 0.816 -1.018", "Si 1.833 1.176 1.260", "H 3.106 1.899 1.692", "O -1.001 0.049 1.672", "O -0.051 0.115 0.568", "F -2.068 -2.791 -0.805", "O -1.443 1.374 -1.313", "O -3.185 -0.418 -0.009", "O 0.121 -2.261 -0.107", "H 3.850 0.123 -1.076", "H 2.643 2.179 -1.733", "H 1.506 -0.024 -1.887", "H 1.874 0.025 2.198", "H 0.835 2.233 1.561", "H -1.561 2.295 -1.040", "H -2.875 -1.287 -0.346", "H -1.850 -0.130 1.197", "H 0.359 -2.779 0.678", "H -2.759 0.240 -0.601", "H -1.045 -2.574 -0.472", "H 0.091 -1.229 0.198", "H -0.844 0.969 -0.619"], "intermediate 1": ["Ge 3.619 1.759 1.420", "Si 1.365 0.803 0.787", "H 1.318 -0.058 2.002", "O -1.345 0.207 1.118", "O -0.266 0.031 0.153", "F -2.667 -2.867 -1.055", "O -1.349 1.081 -2.114", "O -3.389 -0.195 -0.689", "O -0.387 -2.508 -0.387", "H 3.702 2.485 2.810", "H 4.220 2.850 0.463", "H 4.816 0.747 1.525", "H 0.705 2.136 0.874", "H 1.881 0.272 -0.510", "H -0.985 0.618 -2.883", "H -3.265 -1.150 -0.864", "H -2.143 0.069 0.543", "H -0.178 -2.995 0.426", "H -2.833 0.249 -1.368", "H -1.685 -2.736 -0.755", "H -0.290 -1.523 -0.157", "H -0.844 0.725 -1.338"], "saddle 2": ["Ge -0.037 -4.168 0.851", "Si -0.688 -1.831 0.372", "H 0.369 -1.328 1.407", "O -1.548 0.959 -0.289", "O -0.543 -0.057 0.617", "F -1.342 2.992 0.894", "O 1.828 1.202 -0.257", "O 1.171 3.722 0.714", "O 0.106 1.252 -2.378", "H -0.233 -4.598 2.336", "H 1.461 -4.484 0.560", "H -0.826 -5.237 0.030", "H -0.430 -1.863 -1.097", "H -2.140 -1.968 0.683", "H -0.996 1.054 -1.121", "H 0.203 3.510 0.784", "H 1.096 0.697 0.162", "H 0.880 1.238 -1.760", "H 1.230 4.412 0.036", "H -1.446 1.931 0.280", "H 0.187 0.441 -2.904", "H 1.697 2.121 0.077"], "the products' complex": ["Ge -1.755 -1.987 1.158", "Si -1.173 0.051 2.274", "H 1.593 0.640 0.951", "O 1.713 -1.544 -1.270", "O -0.146 1.011 1.408", "F -0.670 1.806 -0.905", "O 2.450 0.553 0.477", "O 1.795 2.448 -1.483", "O -0.692 -0.440 -2.216", "H -2.616 -2.867 2.093", "H -2.583 -1.732 -0.121", "H -0.509 -2.803 0.756", "H -0.473 -0.272 3.544", "H -2.428 0.780 2.610", "H 0.859 -1.193 -1.611", "H -0.409 1.337 0.479", "H 2.378 1.242 -0.223", "H 2.013 -0.859 -0.633", "H 0.834 2.237 -1.325", "H 1.980 2.124 -2.377", "H -1.433 -0.957 -1.865", "H -0.728 0.424 -1.720"]}, "run_times": ["search by a learned potential (OrbMol-v2) plus a model of solvation, 2 runs (14 to 22 atoms): 355 to 1,105 s each on 16 vCPUs (AMD EPYC).", "convergence of saddles, with the descents to their ends, by B3LYP-D4 in C-PCM water, in PySCF, 5 runs (22 atoms): 310 to 693 s each on 8 vCPUs (Intel Xeon).", "relaxation of the lowest candidates by B3LYP-D4 in C-PCM water, in PySCF, 3 runs (22 atoms): 224 to 551 s each on 8 vCPUs (AMD EPYC, Intel Xeon).", "vibrations by B3LYP-D4 in C-PCM water, in PySCF, 5 runs (22 atoms): 507 to 820 s each on 16 vCPUs (AMD EPYC, Intel Xeon).", "def2-TZVPD single points in PySCF, in four functionals in SMD water, and in ωB97M-V also in C-PCM and a vacuum, 12 runs (3 to 22 atoms): 18 to 765 s each on 4 vCPUs (AMD EPYC, Intel Xeon).", "search by a learned potential (OrbMol-v2) plus a model of solvation, 4 runs (3 to 9 atoms): 10 to 60 s each on 4 vCPUs (AMD EPYC).", "relaxation of the lowest candidates by B3LYP-D4 in C-PCM water, in PySCF, 5 runs (3 to 14 atoms): 14 to 152 s each on 4 vCPUs (AMD EPYC).", "vibrations by B3LYP-D4 in C-PCM water, in PySCF, 5 runs (3 to 14 atoms): 7 to 247 s each on 4 vCPUs (AMD EPYC)."]}